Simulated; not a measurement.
{"material": "Pm-3m VIr₃(111) on R-3m PdCoO₂(0001)", "family": "joints between two conductors", "design": {"substrate": "PdCoO2", "film": "VIr3", "fit": 1}, "method": "One abrupt interface between two stoichiometric slabs in vacuum, at 0 K, with the film strained to the substrate. Indices are on the axes of each space group's standard setting. Each crystal was relaxed beforehand in r²SCAN+rVV10 in VASP. The learned potential PET-MAD ranked its faces and endings, and with D3 chose the arrangement, and but for magnetic metals and some other magnets set the film's thinning and inner displacements and each slab's far face, which DFT holds as they are. r²SCAN+rVV10 in our DFT code (PAW, 480 eV, dipole correction) relaxed up to 6 Å on each side of the interface, and the same atoms of each slab alone, for up to three pairs of endings. The values are those of the pair with the highest work of separation less the cost of its two cuts, which is the potential's less what the bare slabs gain in DFT.", "check_against_measurements": {"summary": "The works were compared with published values for 30 pairs. The 6 pairs of solid elements, whose values rest on estimated surface energies, were 0.27 J/m² off (root mean square), but the 24 of a metal on a carbide, nitride or boride, mostly measured as liquid drops and then raised by 28% (the median by which the solid metals' calculated surface energies exceed their liquids' measured surface tensions), were 1.3 J/m² too high on average, and their differences hardly beat predicting none (1.15 against 1.26 J/m²). The work functions of 41 faces, nearly all of elements, were 0.31 eV off, and 0.11 eV too low on average. Works between other compounds, and the distance, are unchecked. About a fifth of the library was added after this comparison: most of its magnets, ordered alloys and semimetals, every crystal of over 24 atoms, and those with Pr, Nd or a noble gas.", "properties": {"work of separation": {"bar": "missed, with an error in a change of 1.18 J/m², against a bar of 0.45 and 1.44 for predicting no change", "least_change_taken_as_resolved": "1.45 J/m²"}, "contact potential": {"bar": "missed, with an error in a change of 0.41 eV, against a bar of 0.30 and 0.82 for predicting no change", "least_change_taken_as_resolved": "0.45 eV"}}}, "warnings": ["Nothing tests how far the two crystals would react in time, or whether this interface could be grown. Other faces, endings or oxygen contents can give very different values."], "substrate": {"formula": "PdCoO2", "space_group": "R-3m", "lattice_lengths_A": [2.817, 2.817, 17.74], "face": "(0001)", "cells_in_the_ending": 1, "outer_planes_before_relaxing": "Pd, O at 2.0 Å, Co at 3.0 Å", "on_the_relaxed_bare_face": "each element's outermost atom lies at a depth of 0.0 Å for Pd, 2.0 Å for O and 3.0 Å for Co", "bare_work_function_eV": 4.52}, "film": {"formula": "VIr3", "space_group": "Pm-3m", "lattice_lengths_A": [3.8, 3.8, 3.8], "face": "(111)", "cells_in_the_ending": 1, "outer_planes_before_relaxing": "VIr₃, VIr₃ at 2.2 Å", "on_the_relaxed_bare_face": "each element's outermost atom lies at a depth of 0.0 Å for Ir and 0.1 Å for V", "note": "The lattice lengths are the unstrained crystal's, and the bare levels the strained film's.", "bare_work_function_eV": 5.29}, "fit": "1 cell of VIr₃(111) on 4 of PdCoO₂(0001), with [1-10] along [1-210], in 27.5 Å² and 56 atoms; the film is strained by +4.9% and +4.9% in the plane and −1.9% along its normal", "values": {"work_of_separation_J_per_m2": 5.39, "shortest_distance_across_A": 2.68, "contact_potential_eV": 0.77}, "standard_errors": {}, "definitions": {"work_of_separation_J_per_m2": "The energy to part the interface into two relaxed slabs, with the film still strained.", "shortest_distance_across_A": "The shortest distance between an atom of the substrate and one of the film.", "contact_potential_eV": "The film's work function less the substrate's, on the bare faces that join."}, "search": ["the learned potential PET-MAD, with D3's dispersion, relaxed 32 placings of 2 pairs of endings, and has a work of separation of 5.62 J/m² for this one", "PdCoO₂ ends, before relaxing and in one cell of its face, in Pd, O at 2.0 Å, Co at 3.0 Å", "VIr₃ ends, before relaxing and in one cell of its face, in VIr₃, VIr₃ at 2.2 Å"], "other_endings": ["in the same DFT with PdCoO₂ ending in O, Co at 1.0 Å, O at 1.9 Å, which ranks 0.80 J/m² behind: contact potential −2.60 eV and work of separation 4.57 J/m², with a bare work function of 7.89 eV for PdCoO₂ and V–O nearest across (its joined cell's furthest atom, of V, moved 0.11 Å)"], "bonding": "shortest distance across 2.68 Å (V–Pd, the film's atom first); contacts within 1.17 times their covalent radii and 0.7 Å of both atoms' shortest: V–Pd 10.9 per nm² at 2.68–2.70 Å, Ir–Pd 32.7 per nm² at 2.70–2.73 Å", "structure": {"cell_A": [[5.634, 0.0, 0.0], [-2.817, 4.879, 0.0], [0.0, 0.0, 35.84]], "symbols": "O Co O Pd O Co O Pd O Co O Pd O Co O Pd O Co O Pd O Co O Pd O Co O Pd O Co O Pd V Ir Ir Ir V Ir Ir Ir V Ir Ir Ir V Ir Ir Ir V Ir Ir Ir V Ir Ir Ir", "substrate_atoms": 32, "positions_from_the_learned_potential_A": [[1.41, 0.82, 6.63], [0.0, 1.63, 7.49], [-1.41, 2.45, 8.48], [-1.41, 2.44, 10.44], [4.23, 2.44, 12.44], [1.41, 0.81, 13.39], [-0.0, 1.63, 14.34], [-0.0, 1.64, 16.43], [0.0, 3.26, 6.63], [-1.41, 4.07, 7.49], [0.0, 0.01, 8.48], [0.0, 0.0, 10.44], [0.0, 0.0, 12.44], [-0.0, 3.25, 13.39], [-1.4, 4.06, 14.34], [-1.4, 4.06, 16.43], [4.23, 0.82, 6.63], [2.82, 1.63, 7.49], [1.41, 2.45, 8.48], [1.41, 2.44, 10.44], [1.41, 2.44, 12.44], [4.22, 0.81, 13.39], [2.82, 1.63, 14.33], [2.82, 1.62, 16.37], [2.82, 3.26, 6.63], [1.41, 4.07, 7.49], [2.82, 0.01, 8.48], [2.82, 0.0, 10.44], [2.82, 0.0, 12.44], [2.81, 3.25, 13.39], [1.4, 4.06, 14.35], [1.4, 4.06, 16.44], [2.82, 4.87, 29.12], [4.16, 2.4, 29.21], [1.47, 2.4, 29.21], [2.81, 0.07, 29.21], [2.79, 1.62, 27.21], [1.4, 4.06, 27.14], [-1.4, 4.06, 27.14], [0.01, 1.63, 27.14], [0.01, 3.25, 24.91], [1.4, 0.81, 24.97], [4.24, 0.81, 24.97], [2.82, 3.27, 24.97], [2.76, 4.84, 22.87], [-1.4, 2.45, 22.83], [1.41, 2.46, 22.83], [0.01, 4.88, 22.83], [2.81, 1.59, 20.61], [1.41, 4.07, 20.65], [-1.39, 4.08, 20.66], [0.01, 1.63, 20.66], [-0.03, 3.23, 18.55], [1.44, 0.83, 18.56], [4.2, 0.83, 18.56], [2.83, 3.21, 18.56]], "relaxed_positions_A": [[1.41, 0.82, 6.63], [0.0, 1.63, 7.49], [-1.41, 2.45, 8.48], [-1.41, 2.44, 10.44], [4.23, 2.44, 12.44], [1.41, 0.81, 13.4], [0.0, 1.63, 14.36], [-0.01, 1.64, 16.46], [0.0, 3.26, 6.63], [-1.41, 4.07, 7.49], [0.0, 0.01, 8.48], [0.0, 0.0, 10.44], [0.0, -0.0, 12.44], [0.0, 3.25, 13.4], [-1.4, 4.06, 14.36], [-1.41, 4.07, 16.47], [4.23, 0.82, 6.63], [2.82, 1.63, 7.49], [1.41, 2.45, 8.48], [1.41, 2.44, 10.44], [1.41, 2.44, 12.44], [4.23, 0.81, 13.4], [2.82, 1.63, 14.34], [2.81, 1.64, 16.41], [2.82, 3.26, 6.63], [1.41, 4.07, 7.49], [2.82, 0.01, 8.48], [2.82, 0.0, 10.44], [2.82, -0.0, 12.44], [2.82, 3.25, 13.4], [1.41, 4.06, 14.37], [1.4, 4.07, 16.47], [2.82, 4.88, 29.15], [4.16, 2.4, 29.23], [1.47, 2.41, 29.23], [2.81, 0.08, 29.24], [2.79, 1.62, 27.23], [1.4, 4.07, 27.16], [-1.41, 4.07, 27.16], [0.0, 1.64, 27.16], [0.0, 3.25, 24.93], [1.39, 0.81, 24.99], [4.23, 0.81, 25.0], [2.81, 3.27, 24.99], [2.75, 4.84, 22.91], [-1.4, 2.46, 22.85], [1.41, 2.47, 22.85], [0.02, 4.87, 22.86], [2.8, 1.58, 20.66], [1.38, 4.07, 20.68], [-1.39, 4.09, 20.68], [0.02, 1.65, 20.69], [-0.01, 3.23, 18.61], [1.46, 0.85, 18.61], [4.18, 0.86, 18.61], [2.83, 3.18, 18.63]], "largest_force_eV_per_A": 0.05}, "run_times": ["structure search with the learned potential PET-MAD and D3 (56 atoms): 145 s on 16 vCPUs (Intel Xeon).", "r²SCAN+rVV10 relaxation of a slab in our DFT code, 5 runs (24 to 56 atoms): 30 to 190 s each on 16 vCPUs (AMD EPYC).", "r²SCAN+rVV10 single point of a slab in our DFT code, 5 runs (24 to 56 atoms): 63 to 209 s each on 16 vCPUs (AMD EPYC, Intel Xeon)."]}